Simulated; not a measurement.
{"formula": "YFe5", "space_group": "P6/mmm", "property": "magnetic ground state among collinear orders", "method": {"name": "r²SCAN", "program": "dft", "known_error": "On metals of V to Ni other than oxides and halides in our tests, it told rightly whether a magnet has a net moment or is an antiferromagnet in 82 of 96, made strong magnets' net moments 14% too large on average, and gave moments to 13 of 22 that have no magnetic order."}, "notes": ["The moments are spins alone, and a site's is that within a sphere whose radius is about 0.4 of its atom's shortest bond.", "A label such as Fe1 counts that element's sites, in the structure's order.", "Moments that are too large can reverse the polarisation's sign, as they do in iron.", "r²SCAN puts the magnetic metals Cr, Fe and Co too low in energy beside many of their compounds, so one that has been made can seem unstable, most of all where that element is among its competing phases.", "In our tests r²SCAN made most magnetic metals' net moments too large, a few by over half. A weak moment can be several times too large, and even a large one may not be real."], "caution": "Some of these results are doubtful; see the notes after them.", "structure": {"cell": {"a": 5.132, "c": 3.929}, "sites": [["Y", "1a", 0, 0, 0], ["Fe", "2c", "1/3", "2/3", 0], ["Fe", "3g", 0.5, 0, 0.5]], "relaxed_in": "r²SCAN", "starting_structure": "a calculated one from the Materials Project"}, "values": {"magnetic_order": "ferromagnetic", "kind_of_order_is_decided_in_this_method": true, "net_moment_μB_per_formula_unit": 12.13, "magnetisation_T": 1.58, "site_moments_μB": {"Y": -0.37, "Fe1": 2.69, "Fe2": 2.77}, "spin_polarisation_at_fermi_level_percent": -65, "list_of_orders": [{"order": "parallel spins", "energy_meV_per_magnetic_atom": 0}, {"order": "spins opposed in half of the Fe1–Fe2 pairs at 2.46 Å, none of the Fe1–Fe1 pairs at 2.97 Å and all at 3.92 Å", "energy_meV_per_magnetic_atom": 187}, {"order": "spins opposed in 1/3 of the Fe1–Fe2 pairs at 2.46 Å, 2/3 of the Fe1–Fe1 pairs at 2.97 Å and none at 3.92 Å", "energy_meV_per_magnetic_atom": 229}, {"order": "spins opposed in all of the Fe1–Fe2 pairs at 2.46 Å, none of the Fe1–Fe1 pairs at 2.97 Å and none at 3.92 Å", "energy_meV_per_magnetic_atom": 456}]}, "ground_state": {"method": "r²SCAN", "program": "dft", "energy_above_hull_meV_per_atom": 21}, "notes_on_the_results": {"notes": ["By their coarse meshes of k-points, the list's energies can be several meV off.", "The polarisation is averaged over about 0.1 eV, and is negative since it favours the minority spin.", "The opposed moments on Y are too small to count in the order's name, and over 0.5 μB they would make it ferrimagnetic.", "This is the lowest state found from 12 collinear starts. The list's distances and energies, per Fe, are from rougher runs with fewer k-points, on the structure relaxed from parallel spins. With the two compared states relaxed and with the full k-points, the best other state lies 163 meV per Fe higher. The list leaves out further states, from +232 up."]}}